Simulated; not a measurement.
{"formula": "Ni5Al", "space_group": "Cmmm", "property": "magnetic ground state among collinear orders", "method": {"name": "r²SCAN", "program": "dft", "known_error": "On metals of V to Ni other than oxides and halides in our tests, it told rightly whether a magnet has a net moment or is an antiferromagnet in 82 of 96, made strong magnets' net moments 14% too large on average, and gave moments to 13 of 22 that have no magnetic order. Its competing phases and elements may have used one too. Put on one zero, their energies agreed within 0.13 meV per atom in nine of ten, but about one magnetic run in fifty ended in another state."}, "notes": ["The moments are spins alone, and a site's is that within a sphere whose radius is about 0.4 of its atom's shortest bond.", "A label such as Ni1 counts that element's sites, in the structure's order.", "Moments that are too large can reverse the polarisation's sign, as they do in iron.", "In our tests r²SCAN made most magnetic metals' net moments too large, a few by over half. A weak moment can be several times too large, and even a large one may not be real."], "caution": "Some of these results are doubtful; see the notes after them.", "structure": {"cell": {"a": 3.527, "b": 10.493, "c": 3.506}, "sites": [["Ni", "2a", 0, 0, 0], ["Ni", "4i", 0, 0.3309, 0], ["Ni", "4j", 0, 0.1672, 0.5], ["Al", "2c", 0.5, 0, 0.5]], "relaxed_in": "r²SCAN", "starting_structure": "a calculated one from the Alexandria database"}, "values": {"magnetic_order": "ferromagnetic", "kind_of_order_is_decided_in_this_method": true, "net_moment_μB_per_formula_unit": 2.15, "magnetisation_T": 0.39, "site_moments_μB": {"Ni1": 0.46, "Ni2": 0.47, "Ni3": 0.53, "Al": -0.04}, "spin_polarisation_at_fermi_level_percent": -45, "list_of_orders": [{"order": "parallel spins", "energy_meV_per_magnetic_atom": 0}, {"order": "spins opposed in all of the Ni2–Ni2 pairs at 2.45 Å, all of the Ni3–Ni3 pairs at 2.47 Å, none of the Ni1–Ni1 pairs at 3.51 Å and none of the Ni2–Ni2 pairs at 3.51 Å (0.3 μB on Ni)", "energy_meV_per_magnetic_atom": 26}, {"order": "spins opposed in half of the Ni3–Ni3 pairs at 2.47 Å and none of the Ni1–Ni1 pairs at 3.51 Å (0.3 μB on only 3/5 of the Ni)", "energy_meV_per_magnetic_atom": 31}]}, "ground_state": {"method": "r²SCAN", "program": "dft", "energy_above_hull_meV_per_atom": 17}, "notes_on_the_results": {"notes": ["By their coarse meshes of k-points, the list's energies can be several meV off.", "The polarisation is averaged over about 0.1 eV, and is negative since it favours the minority spin.", "Learned potentials relaxed some other structures of this formula and put them higher, and DFT didn't calculate them, so one may still be lower.", "This is the lowest state found from 27 collinear starts. The list's distances and energies, per Ni, are from rougher runs with fewer k-points, on the structure relaxed from parallel spins. With the two compared states relaxed and with the full k-points, the best other state lies 26 meV per Ni higher. The list leaves out further states, from +34 up."]}}